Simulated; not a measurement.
{"formula": "LaYO3", "space_group": "C2", "property": "refractive index and optical absorption", "method": {"name": "r²SCAN by independent particles, moved to HSE06's gap, without excitons, local fields, phonons or spin–orbit coupling", "program": "dft", "known_error": "In our tests on 54 crystals with direct gaps over 1.2 eV, it missed the refractive index measured below the gap by 3% on average, while Abbe numbers were about a quarter too high, and absorption near the edge was often only half the measured."}, "notes": ["r²SCAN misplaces the f levels of La, so the transitions from or to them are unreliable.", "The remaining notes are on the crystal's structure and ground state.", "The gap in r²SCAN is typically 20 to 30% too narrow, by our tests."], "caution": "The crystal's structure or ground state is in some doubt; see the notes after the results.", "values": {"refractive_index_at_long_wavelengths": 1.92, "electronic_permittivity": 3.7, "refractive_index_at_589_nm": 1.96, "birefringence_at_long_wavelengths": 0.005, "birefringence_at_589_nm": 0.005, "abbe_number": 39, "onset_of_direct_absorption_at_1_per_μm_eV": 5.13, "onset_above_band_gap_eV": 0.29, "onset_of_direct_absorption_at_10_per_μm_eV": 5.95, "direct_absorption_at_589_nm_per_μm": 0, "efficiency_of_an_ideal_solar_cell_0.5_μm_thick_by_direct_absorption_percent": 0.0}, "structure": {"cell": {"a": 15.567, "b": 10.954, "c": 11.018, "beta": 134.92}, "sites": [["La", "2a", 0, 0, 0], ["La", "2a", 0, 0.4953, 0], ["La", "4c", 0.0269, 0.7777, 0.7741], ["La", "4c", 0.0336, 0.278, 0.2872], ["La", "4c", 0.2481, 0.0284, 0.9665], ["Y", "2b", 0, 0.0614, 0.5], ["Y", "2b", 0, 0.559, 0.5], ["Y", "4c", 0.2437, 0.7788, 0.7382], ["Y", "4c", 0.2484, 0.2778, 0.7458], ["Y", "4c", 0.2487, 0.5279, 0.5343], ["O", "4c", 0.1081, 0.9092, 0.6978], ["O", "4c", 0.1137, 0.411, 0.5221], ["O", "4c", 0.1156, 0.6517, 0.0206], ["O", "4c", 0.1182, 0.1801, 0.7449], ["O", "4c", 0.1216, 0.1498, 0.2201], ["O", "4c", 0.122, 0.6713, 0.4853], ["O", "4c", 0.1276, 0.3681, 0.995], ["O", "4c", 0.1301, 0.8788, 0.2712], ["O", "4c", 0.1473, 0.6387, 0.769], ["O", "4c", 0.1534, 0.1329, 0.5233], ["O", "4c", 0.1536, 0.9119, 0.0278], ["O", "4c", 0.1591, 0.4181, 0.2934]], "relaxed_in": "r²SCAN", "starting_structure": "a guess, made by putting other elements into another crystal's structure, and relaxing or resizing it with learned potentials"}, "ground_state": {"method": "r²SCAN", "program": "dft", "energy_above_hull_meV_per_atom": 29, "magnetic_order": "none"}, "notes_on_the_results": {"notes": ["Every transition is moved up by 1.04 eV, which makes the least direct gap 5.00 eV, as in HSE06. The band gap in HSE06 is 4.84 eV, and without phonons nothing is absorbed between the two.", "The transition across r²SCAN's least direct gap, at Γ, is weak: its Kane energy 2|p|²/m is 0.39 eV, as a mean over polarisations. The first transition at that point whose mean Kane energy is 1 eV or more lies 1.25 eV higher.", "Some polarisation reaches 1 per μm at 5.03 eV, and at 5.17 eV all of them do, a spread of 0.14 eV. The first polarisation lies at 3° from c and the last nearly perpendicular to the bc plane, 79° apart.", "Up to 12 eV, the mean ε₂, smoothed, has peaks of 4.7 at 7.7 eV and 5.9 at 10.7 eV.", "The onsets share the error of HSE06's gap. In our tests on crystals other than halides to which it gave 4 to 6 eV, HSE06 missed 14 measured band gaps by 0.4 eV on average, nearly always too narrow, and 28 edges of absorption by as much, either way.", "The remaining notes are on the crystal's structure and ground state.", "Another structure of this formula, one from the Materials Project in space group Pnma, lies 13 meV per atom below the crystal."]}, "run_times": {"this_property": ["HSE06 single point (40 atoms, 2×2×2 k-mesh): 22 s on 32 vCPUs (AMD EPYC).", "r²SCAN single point with independent-particle optics, 2 runs (40 atoms, 3×3×3 k-mesh): 39 s (1 k-point for the optics, 210 empty bands) and 23 min (270 empty bands) on 16 vCPUs (AMD EPYC).", "Together these used 6.5 vCPU-hours."]}}